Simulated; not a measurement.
{"series": "The ions of RhX4, in the gas", "what_changes": "the ligand X", "about": "These values are gathered from the members' own records, and the series may have further members that aren't given here. A pair of members is compared in the methods that have both. The methods disagree on it if two put it in opposite orders, each by more than any stated margin, and it's otherwise too close to tell if one is within that margin. Signs are counted likewise. A percentage is null where the mean size is within the margin. Agreement between methods doesn't show that they're right.", "quantities": [{"quantity": "the vertical ionisation energy, in eV", "methods_and_checks": ["Single points in PySCF, in a triple-zeta basis with diffuse functions (quadruple zeta for CCSD(T)), on ωB97X-D3(BJ) structures, with a shared spin–orbit shift and, unless the value is vertical, zero-point energy. A member may never have been made. The check that follows covers only the members that are marked as within it. On 24 measured vertical ionisation energies of transition metals' compounds (d⁰ and d¹⁰ halides and oxides, metallocenes and two carbonyls), ωB97M-V is off by a mean of 0.22 eV (2.3%), which passes the limit of 5% that was set beforehand, as do its trends."], "members": [{"member": "RhF4 (X = F)", "note": "CCSD(T) is unsure, since its triples move it by 0.63 eV for this value.", "ωB97M-V": 13.14, "PBE0-D3(BJ)": 12.76, "r²SCAN-D4": 12.28, "B2GP-PLYP-D3(BJ)": 12.57, "CCSD(T)": 12.93}, {"member": "RhCl4 (X = Cl)", "note": "In ωB97M-V, RhCl4⁺ at the neutral's structure is a mixture of spins (⟨S²⟩ is 0.39, against 0.00 for a pure singlet), and no energy is corrected for that.", "ωB97M-V": 10.42, "PBE0-D3(BJ)": 10.11, "r²SCAN-D4": 9.76, "B2GP-PLYP-D3(BJ)": 9.8, "CCSD(T)": 10.13}, {"member": "RhBr4 (X = Br)", "note": "In ωB97M-V, RhBr4⁺ at the neutral's structure is a mixture of spins (⟨S²⟩ is 0.35, against 0.00 for a pure singlet), and no energy is corrected for that.", "ωB97M-V": 9.72, "PBE0-D3(BJ)": 9.38, "r²SCAN-D4": 9.08, "B2GP-PLYP-D3(BJ)": 8.97, "CCSD(T)": 9.39}, {"member": "RhI4 (X = I)", "note": "ωB97M-V is 0.39 eV from CCSD(T) for this value, so the main value is unsure. In ωB97M-V, RhI4⁺ at the neutral's structure is a mixture of spins (⟨S²⟩ is 0.28, against 0.00 for a pure singlet), and no energy is corrected for that.", "ωB97M-V": 8.88, "PBE0-D3(BJ)": 8.53, "r²SCAN-D4": 8.29, "B2GP-PLYP-D3(BJ)": 8.04, "CCSD(T)": 8.49}], "agreement": {"margin": 0.05, "all methods": {"on_each_member's_sign": {"agree": 4, "disagree": 0}, "on_each_pair's_order": {"agree": 6, "disagree": 0}}, "PBE0-D3(BJ) against ωB97M-V": {"on_each_member's_sign": {"agree": 4, "disagree": 0}, "on_each_pair's_order": {"agree": 6, "disagree": 0}, "mean_difference": -0.345, "mean_absolute_difference_as_percent_of_the_mean_size": 3.3, "mean_absolute_difference_in_changes_between_members_as_percent_of_their_mean_size": 1.6}, "r²SCAN-D4 against ωB97M-V": {"on_each_member's_sign": {"agree": 4, "disagree": 0}, "on_each_pair's_order": {"agree": 6, "disagree": 0}, "mean_difference": -0.688, "mean_absolute_difference_as_percent_of_the_mean_size": 6.5, "mean_absolute_difference_in_changes_between_members_as_percent_of_their_mean_size": 6.2}, "B2GP-PLYP-D3(BJ) against ωB97M-V": {"on_each_member's_sign": {"agree": 4, "disagree": 0}, "on_each_pair's_order": {"agree": 6, "disagree": 0}, "mean_difference": -0.695, "mean_absolute_difference_as_percent_of_the_mean_size": 6.6, "mean_absolute_difference_in_changes_between_members_as_percent_of_their_mean_size": 7.0}, "CCSD(T) against ωB97M-V": {"on_each_member's_sign": {"agree": 4, "disagree": 0}, "on_each_pair's_order": {"agree": 6, "disagree": 0}, "mean_difference": -0.305, "mean_absolute_difference_as_percent_of_the_mean_size": 2.9, "mean_absolute_difference_in_changes_between_members_as_percent_of_their_mean_size": 4.3}}}, {"quantity": "the adiabatic ionisation energy, in eV", "methods_and_checks": ["Single points in PySCF, in a triple-zeta basis with diffuse functions (quadruple zeta for CCSD(T)), on ωB97X-D3(BJ) structures, with a shared spin–orbit shift and, unless the value is vertical, zero-point energy. A member may never have been made. Each ion has the lowest form that any start reached. Other isomers weren't searched for, and may lie lower. The check that follows covers only the members that are marked as within it. On 23 measured adiabatic ionisation energies of transition metals' compounds (small oxides, carbonyls, Cp compounds and three monofluorides), ωB97M-V is off by a mean of 0.22 eV (2.9%), which passes the limit of 5% that was set beforehand, as do its trends."], "members": [{"member": "RhF4 (X = F)", "note": "The methods disagree on the spin of RhF4⁺: the triplet is lower in r²SCAN-D4, by up to 0.02 eV. The relaxed RhF4⁺ is taken as the singlet in every method.", "ωB97M-V": 12.36, "PBE0-D3(BJ)": 12.42, "r²SCAN-D4": 12.3, "B2GP-PLYP-D3(BJ)": 12.27, "CCSD(T)": 12.35}, {"member": "RhCl4 (X = Cl)", "ωB97M-V": 9.99, "PBE0-D3(BJ)": 9.76, "r²SCAN-D4": 9.48, "B2GP-PLYP-D3(BJ)": 9.52, "CCSD(T)": 9.76}, {"member": "RhBr4 (X = Br)", "ωB97M-V": 9.37, "PBE0-D3(BJ)": 9.1, "r²SCAN-D4": 8.84, "B2GP-PLYP-D3(BJ)": 8.76, "CCSD(T)": 9.11}, {"member": "RhI4 (X = I)", "note": "RhI4⁺ has 2 new I–I contacts at a bonding distance (2.64, 2.91 Å). So this value isn't comparable with an intact ion's. ωB97M-V is 0.45 eV from CCSD(T) for this value, so the main value is unsure. In r²SCAN-D4, B2GP-PLYP-D3(BJ) and CCSD(T) the adiabatic ionisation energy is above the vertical one, by up to 0.99 eV in electronic energy, which a method's own lowest structures and states couldn't give. These are single points on ωB97X-D3(BJ)'s, so at least one of the two values is poor there. Its own record has more doubts.", "ωB97M-V": 8.23, "PBE0-D3(BJ)": 8.52, "r²SCAN-D4": 9.04, "B2GP-PLYP-D3(BJ)": 9.03, "CCSD(T)": 8.68}], "agreement": {"margin": 0.05, "all methods": {"on_each_member's_sign": {"agree": 4, "disagree": 0}, "on_each_pair's_order": {"agree": 5, "disagree": 1}}, "PBE0-D3(BJ) against ωB97M-V": {"on_each_member's_sign": {"agree": 4, "disagree": 0}, "on_each_pair's_order": {"agree": 6, "disagree": 0}, "mean_difference": -0.0375, "mean_absolute_difference_as_percent_of_the_mean_size": 2.1, "mean_absolute_difference_in_changes_between_members_as_percent_of_their_mean_size": 15.1}, "r²SCAN-D4 against ωB97M-V": {"on_each_member's_sign": {"agree": 4, "disagree": 0}, "on_each_pair's_order": {"agree": 5, "disagree": 1}, "mean_difference": -0.0725, "mean_absolute_difference_as_percent_of_the_mean_size": 4.8, "mean_absolute_difference_in_changes_between_members_as_percent_of_their_mean_size": 34.4}, "B2GP-PLYP-D3(BJ) against ωB97M-V": {"on_each_member's_sign": {"agree": 4, "disagree": 0}, "on_each_pair's_order": {"agree": 5, "disagree": 1}, "mean_difference": -0.0925, "mean_absolute_difference_as_percent_of_the_mean_size": 4.9, "mean_absolute_difference_in_changes_between_members_as_percent_of_their_mean_size": 35.4}, "CCSD(T) against ωB97M-V": {"on_each_member's_sign": {"agree": 4, "disagree": 0}, "on_each_pair's_order": {"agree": 6, "disagree": 0}, "mean_difference": -0.0125, "mean_absolute_difference_as_percent_of_the_mean_size": 2.4, "mean_absolute_difference_in_changes_between_members_as_percent_of_their_mean_size": 18.1}}}, {"quantity": "the adiabatic electron affinity, in eV", "methods_and_checks": ["Single points in PySCF, in a triple-zeta basis with diffuse functions (quadruple zeta for CCSD(T)), on ωB97X-D3(BJ) structures, with a shared spin–orbit shift and, unless the value is vertical, zero-point energy. A member may never have been made. Each ion has the lowest form that any start reached. Other isomers weren't searched for, and may lie lower. The check that follows covers only the members that are marked as within it. On 36 measured adiabatic electron affinities of transition metals' compounds (mostly oxides and carbonyls, with only two halides), ωB97M-V is off by a mean of 0.20 eV (9.8%), which passes the limit of 12% that was set beforehand, as do its trends."], "members": [{"member": "RhF4 (X = F)", "ωB97M-V": 5.12, "PBE0-D3(BJ)": 4.77, "r²SCAN-D4": 4.37, "B2GP-PLYP-D3(BJ)": 4.85, "CCSD(T)": 5.01}, {"member": "RhCl4 (X = Cl)", "ωB97M-V": 4.9, "PBE0-D3(BJ)": 4.67, "r²SCAN-D4": 4.47, "B2GP-PLYP-D3(BJ)": 4.48, "CCSD(T)": 4.75}, {"member": "RhBr4 (X = Br)", "note": "The methods disagree on the spin of RhBr4⁻: the singlet is lower in B2GP-PLYP-D3(BJ), by up to 0.02 eV. The relaxed RhBr4⁻ is taken as the triplet in every method.", "ωB97M-V": 4.64, "PBE0-D3(BJ)": 4.4, "r²SCAN-D4": 4.21, "B2GP-PLYP-D3(BJ)": 4.11, "CCSD(T)": 4.45}, {"member": "RhI4 (X = I)", "note": "The methods disagree on the spin of RhI4⁻: the triplet is lower in PBE0-D3(BJ) and r²SCAN-D4, by up to 0.20 eV. The relaxed RhI4⁻ is taken as the singlet in every method.", "ωB97M-V": 4.29, "PBE0-D3(BJ)": 3.87, "r²SCAN-D4": 3.61, "B2GP-PLYP-D3(BJ)": 3.88, "CCSD(T)": 4.02}], "agreement": {"margin": 0.05, "all methods": {"on_each_member's_sign": {"agree": 4, "disagree": 0}, "on_each_pair's_order": {"agree": 5, "disagree": 1}}, "PBE0-D3(BJ) against ωB97M-V": {"on_each_member's_sign": {"agree": 4, "disagree": 0}, "on_each_pair's_order": {"agree": 6, "disagree": 0}, "mean_difference": -0.31, "mean_absolute_difference_as_percent_of_the_mean_size": 6.5, "mean_absolute_difference_in_changes_between_members_as_percent_of_their_mean_size": 24.7}, "r²SCAN-D4 against ωB97M-V": {"on_each_member's_sign": {"agree": 4, "disagree": 0}, "on_each_pair's_order": {"agree": 5, "disagree": 1}, "mean_difference": -0.573, "mean_absolute_difference_as_percent_of_the_mean_size": 12.1, "mean_absolute_difference_in_changes_between_members_as_percent_of_their_mean_size": 44.0}, "B2GP-PLYP-D3(BJ) against ωB97M-V": {"on_each_member's_sign": {"agree": 4, "disagree": 0}, "on_each_pair's_order": {"agree": 6, "disagree": 0}, "mean_difference": -0.407, "mean_absolute_difference_as_percent_of_the_mean_size": 8.6, "mean_absolute_difference_in_changes_between_members_as_percent_of_their_mean_size": 28.7}, "CCSD(T) against ωB97M-V": {"on_each_member's_sign": {"agree": 4, "disagree": 0}, "on_each_pair's_order": {"agree": 6, "disagree": 0}, "mean_difference": -0.18, "mean_absolute_difference_as_percent_of_the_mean_size": 3.8, "mean_absolute_difference_in_changes_between_members_as_percent_of_their_mean_size": 18.9}}}, {"quantity": "the peak of the total cross section for ionisation by electrons, in Å²", "methods_and_checks": ["The binary-encounter-Bethe (BEB) model, on PySCF's Hartree–Fock orbitals with its threshold moved to DFT's ionisation energy, or on G₀W₀'s levels from ωB97X-D3(BJ). Both have core potentials beyond Ne. On 1 measured peak cross section of a transition metal's compound, BEB on Hartree–Fock's levels is off by 0.30 Å² (2.0%), but that is too few to judge."], "members": [{"member": "RhF4 (X = F)", "BEB on Hartree–Fock's levels": 7.16, "BEB on G₀W₀'s levels": 9.35}, {"member": "RhCl4 (X = Cl)", "BEB on Hartree–Fock's levels": 15.5, "BEB on G₀W₀'s levels": 18.8}, {"member": "RhBr4 (X = Br)", "BEB on Hartree–Fock's levels": 18.8, "BEB on G₀W₀'s levels": 22.6}, {"member": "RhI4 (X = I)", "BEB on Hartree–Fock's levels": 23.9, "BEB on G₀W₀'s levels": 28.2}], "agreement": {"BEB on G₀W₀'s levels against BEB on Hartree–Fock's levels": {"on_each_member's_sign": {"agree": 4, "disagree": 0}, "on_each_pair's_order": {"agree": 6, "disagree": 0}, "mean_difference": 3.4, "mean_absolute_difference_as_percent_of_the_mean_size": 20.8, "mean_absolute_difference_in_changes_between_members_as_percent_of_their_mean_size": 12.8}}}, {"quantity": "the mean static electronic polarisability, in Å³", "methods_and_checks": ["ωB97M-V without its VV10 term, in PySCF, with all electrons in x2c-TZVPPall and diffuse functions. The polarisability is the electronic part alone, from the dipole in small static fields. The check that follows covers only the members that are marked as within it. On 16 measured polarisabilities (of hydrides, halides, three metallocenes and OsO4), ωB97M-V is off by a mean of 0.31 Å³ (3.6%), which passes the limit of 6% that was set beforehand, as do its trends."], "members": [{"member": "RhF4 (X = F)", "ωB97M-V": 6.5}, {"member": "RhCl4 (X = Cl)", "ωB97M-V": 16.0}, {"member": "RhBr4 (X = Br)", "ωB97M-V": 21.1}, {"member": "RhI4 (X = I)", "ωB97M-V": 30.0}]}]}